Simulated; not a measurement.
{"formula": "Ba4CaCu2V4F28", "space_group": "C2", "property": "band gap", "method": {"name": "HSE06, without phonons or spin–orbit coupling", "program": "dft", "known_error": "In our tests on 44 magnetic insulators of 3d metals, HSE06 missed the measured gap, mostly an edge of absorption, by 0.7 eV on average, and was usually too wide."}, "notes": ["HSE06 can hold up moments and open a false gap in a compound that is really a metal, as many with one d electron or a mixed valence are.", "Coordinates of k are in the reciprocal axes of the conventional cell.", "The remaining notes are on the crystal's structure and ground state.", "r²SCAN+U can choose the wrong magnetic order, or give one to a crystal that really has none."], "caution": "The crystal's structure or ground state is in some doubt; see the notes after the results.", "values": {"band_gap_eV": 2.03, "gap_type": "direct", "valence_top_at": "zone-boundary point k = (1, 0, 0)", "conduction_bottom_at": "zone-boundary point k = (1, 0, 0)", "least_direct_gap_eV": 2.03, "sizes_of_the_largest_moments_within_atomic_spheres_μB": {"V": 1.51, "Cu": 0.8}}, "structure": {"cell": {"a": 13.881, "b": 5.339, "c": 14.839, "beta": 92.15}, "sites": [["Ba", "4c", 0.1841, 0, 0.371], ["Ba", "4c", 0.1871, 0.1314, 0.8724], ["Ca", "2a", 0, 0.6378, 0], ["Cu", "4c", 0.0072, 0.5559, 0.2527], ["V", "4c", 0.1219, 0.0295, 0.6288], ["V", "4c", 0.1227, 0.0803, 0.1235], ["F", "4c", 0.0037, 0.1158, 0.5948], ["F", "4c", 0.0068, -0.0137, 0.9058], ["F", "4c", 0.0488, 0.4958, 0.8632], ["F", "4c", 0.068, 0.6229, 0.3618], ["F", "4c", 0.0866, 0.2594, 0.2347], ["F", "4c", 0.0753, 0.8569, 0.7315], ["F", "4c", 0.1214, 0.3544, 0.0398], ["F", "4c", 0.1408, 0.7481, 0.5641], ["F", "4c", 0.1413, 0.7927, 0.2003], ["F", "4c", 0.1324, 0.3237, 0.7025], ["F", "4c", 0.16, 0.8561, 0.0233], ["F", "4c", 0.1799, 0.2082, 0.537], ["F", "4c", 0.2432, 0.9709, 0.6811], ["F", "4c", 0.2453, 0.6491, 0.8483]], "relaxed_in": "r²SCAN+U (U = 1 eV on V)", "starting_structure": "a calculated one from the Materials Project"}, "ground_state": {"method": "r²SCAN+U", "program": "dft", "energy_above_hull_meV_per_atom": 23, "band_gap_eV": 0.57, "magnetic_order": "ferrimagnetic", "kind_of_order_is_decided_in_this_method": false}, "notes_on_the_results": {"notes": ["Both edges belong to the majority spin.", "The remaining notes are on the crystal's structure and ground state.", "The crystal's relaxation moved far from the starting structure.", "The magnetic order is undecided, since the lowest states are too close to rank with confidence."]}, "run_times": {"this_property": ["HSE06 single point with band energies (39 atoms, 15 k-points, bands at 5 k-points, spin-polarised): 89 s on 32 vCPUs (AMD EPYC)."]}}